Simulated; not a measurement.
{"formula": "SrYAgTe2Se", "space_group": "Cmcm", "property": "effective masses", "method": {"name": "r²SCAN+rVV10 without spin–orbit coupling or phonons, as the bare bands' conductivity masses, averaged over each edge's carriers at 300 K", "program": "The DFT code and BoltzTraP2 26.3.1", "known_error": "In our tests against HSE06 with spin–orbit coupling, r²SCAN's mean masses were 8% off for the electrons of 12 semiconductors and 13% off for the holes of nine, which were mostly too light."}, "notes": ["A carrier's mass is the harmonic mean over directions.", "The distance to the next band is the least at one k-point, among the states within 0.1 eV of the edge.", "Spin–orbit coupling on its heavy atoms can change the masses markedly.", "Coordinates of k are in the reciprocal axes of the conventional cell.", "The remaining notes are on the crystal's structure and ground state.", "r²SCAN+rVV10 puts Cu's and Ag's filled d levels too high, so such a compound's gap is typically 0.6 to 1.1 eV too narrow, and can close.", "With spin–orbit coupling a gap in r²SCAN+rVV10 is usually too narrow, so it needn't be nearer the real one than the gap without."], "structure": {"cell": {"a": 4.375, "b": 14.471, "c": 10.811}, "sites": [["Ag", "4c", 0, 0.4767, 0.25], ["Sr", "4c", 0, 0.7384, 0.25], ["Y", "4a", 0, 0, 0], ["Te", "8f", 0, 0.3539, 0.0546], ["Se", "4c", 0, 0.0815, 0.25]], "relaxed_in": "r²SCAN+rVV10", "starting_structure": "a calculated one from the Open Quantum Materials Database"}, "values": {"electron_mass_mₑ": 0.58, "electron_masses_by_direction_mₑ": {"along a": 0.36, "along b": 0.72, "along c": 1.0}, "electron_density_of_states_mass_mₑ": 0.62, "effective_density_of_conduction_states_at_300_K_per_cm3": 1.2e+19, "conduction_bottom_at": "zone-boundary point k = (0, 1, 0)", "distance_to_the_next_conduction_band_eV": 0.27, "hole_mass_mₑ": 0.57, "hole_masses_by_direction_mₑ": {"along a": 0.37, "along b": 0.61, "along c": 1.1}, "hole_density_of_states_mass_mₑ": 0.72, "effective_density_of_valence_states_at_300_K_per_cm3": 1.5e+19, "valence_top_at": "Γ", "distance_to_the_next_valence_band_eV": 0.0}, "ground_state": {"method": "r²SCAN+rVV10", "program": "dft", "energy_above_hull_meV_per_atom": 27, "magnetic_order": "none"}, "run_times": {"this_property": ["r²SCAN+rVV10 single point with band energies, 6 runs (12 atoms, 48 k-points): from 10 s (bands at 42 k-points) to 31 s (bands at 320 k-points) on 16 vCPUs (AMD EPYC), summing to 2.1 min.", "BoltzTraP2, band interpolation and Boltzmann transport (12 atoms, 6 bands, 544 irreducible k-points): 12 s on 4 vCPUs (AMD EPYC).", "Together these used 34 vCPU-minutes."]}}